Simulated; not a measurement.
{"formula": "TaS2", "space_group": "R-3m", "property": "shifts of the vibrations at Γ with pressure", "method": {"name": "harmonic modes at Γ, from force constants by displacements in r²SCAN+rVV10, in cells with 2% less and more volume, with the shape and atoms relaxed", "program": "The DFT code, with our own scripts for the modes and their slopes", "known_error": "In our only test on a metal, Sb, the slope was nearly twice the measured one, while in 14 insulators without moments, half of 62 measured slopes, all under 10 cm⁻¹ per GPa, were met within 0.4."}, "notes": ["A Grüneisen parameter is −d ln ν/d ln V, and a slope is that times the frequency over the bulk modulus, both at zero pressure and 0 K.", "Under 50 cm⁻¹ neither a Grüneisen parameter nor a slope counts as a value, since a small error in the forces can change them much.", "In our tests, two codes' Grüneisen parameters differed by up to 0.15 for lines above 170 cm⁻¹, and mostly by up to 0.4 for those from 90 to 150, and none under 90 was compared. For a line near 90 cm⁻¹ that pressure softens fast, they were −5.9 and −4.4.", "The k-points can move a metal's low modes far: in our tests a denser mesh raised one by half in one metal, and made a large imaginary one real in another.", "The values leave out spin–orbit coupling."], "caution": "Some of these results are doubtful; see the notes after them.", "values": {"highest_mode_slope_cm-1_per_GPa": 5.3, "highest_mode_gruneisen_parameter": 0.5, "least_gruneisen_parameter_of_modes_from_50_cm-1": 0.23, "modes": [{"frequency_cm-1": 22, "symmetry": "Eg", "allowed_in": "Raman", "gruneisen_parameter": null, "slope_cm-1_per_GPa": null, "kinetic_energy_and_motion": "Ta 75%, S 25%"}, {"frequency_cm-1": 46, "symmetry": "A1g", "allowed_in": "Raman", "gruneisen_parameter": null, "slope_cm-1_per_GPa": null, "kinetic_energy_and_motion": "Ta 76%, S 24%"}, {"frequency_cm-1": 221, "symmetry": "Eg", "allowed_in": "Raman", "gruneisen_parameter": 0.5, "slope_cm-1_per_GPa": 3.0, "kinetic_energy_and_motion": "S 75%, Ta 25%; stretches Ta–S"}, {"frequency_cm-1": 223, "symmetry": "Eu", "allowed_in": "infrared", "gruneisen_parameter": 0.52, "slope_cm-1_per_GPa": 3.1, "kinetic_energy_and_motion": "S 74%, Ta 26%; stretches Ta–S"}, {"frequency_cm-1": 269, "symmetry": "Eg", "allowed_in": "Raman", "gruneisen_parameter": 0.26, "slope_cm-1_per_GPa": 1.9, "kinetic_energy_and_motion": "S 100%"}, {"frequency_cm-1": 269, "symmetry": "Eu", "allowed_in": "infrared", "gruneisen_parameter": 0.23, "slope_cm-1_per_GPa": 1.7, "kinetic_energy_and_motion": "S 100%"}, {"frequency_cm-1": 373, "symmetry": "A2u", "allowed_in": "infrared", "gruneisen_parameter": 0.28, "slope_cm-1_per_GPa": 2.9, "kinetic_energy_and_motion": "S 74%, Ta 26%; stretches Ta–S"}, {"frequency_cm-1": 373, "symmetry": "A2u", "allowed_in": "infrared", "gruneisen_parameter": 0.23, "slope_cm-1_per_GPa": 2.4, "kinetic_energy_and_motion": "S 99%; stretches Ta–S"}, {"frequency_cm-1": 380, "symmetry": "A1g", "allowed_in": "Raman", "gruneisen_parameter": 0.48, "slope_cm-1_per_GPa": 5.0, "kinetic_energy_and_motion": "S 99%; stretches Ta–S"}, {"frequency_cm-1": 386, "symmetry": "A1g", "allowed_in": "Raman", "gruneisen_parameter": 0.5, "slope_cm-1_per_GPa": 5.3, "kinetic_energy_and_motion": "S 77%, Ta 23%; stretches Ta–S"}], "bulk_modulus_GPa": 37, "percent_change_of_axes_for_1_percent_of_volume": {"a": 0.13, "c": 0.74}}, "structure": {"cell": {"a": 3.365, "c": 36.175}, "sites": [["Ta", "6c", 0, 0, 0.0824], ["S", "6c", 0, 0, 0.2088], ["S", "6c", 0, 0, 0.3738]], "relaxed_in": "r²SCAN+rVV10", "starting_structure": "a calculated one from the Materials Project"}, "ground_state": {"method": "r²SCAN+rVV10", "program": "dft", "energy_above_hull_meV_per_atom": 26, "magnetic_order": "none"}, "notes_on_the_results": {"notes": ["If it's really a metal, free electrons largely hide the infrared lines.", "A separate calculation of its harmonic spectrum, by frozen waves, found no imaginary mode at its own wavevectors.", "The remaining notes are on the crystal's structure and ground state.", "The crystal lies 26 meV per atom above another structure of this formula, a measured one (COD 9007815) in space group P6_3/mmc."]}, "run_times": {"this_property": ["r²SCAN+rVV10 relaxation in a fixed cell, 5 runs (6 atoms, 1,024 k-points): from 9 s (3 steps) to 36 s (5 steps) on 16 vCPUs (AMD EPYC), summing to 90 s.", "r²SCAN+rVV10 finite-difference Γ-point phonons with their ground state, 3 runs (6 atoms, 1,024 k-points): 92 s to 1.8 min each on 16 vCPUs, summing to 5.1 min.", "Together these used 1.8 vCPU-hours."]}}